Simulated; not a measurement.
{"formula": "PtIn6Bi2", "space_group": "P-62m", "property": "band gap", "method": {"name": "HSE06, without phonons or spin–orbit coupling, but for the values that name the coupling", "program": "dft", "known_error": "In our tests HSE06 closed several narrow gaps, of up to 0.3 eV, and an optical one of 0.75 eV. A zero can also be false where the real crystal has a lower symmetry."}, "structure": {"cell": {"a": 7.959, "c": 4.278}, "sites": [["Pt", "1a", 0, 0, 0], ["In", "3f", 0.3621, 0, 0], ["In", "3g", 0.766, 0, 0.5], ["Bi", "2d", "1/3", "2/3", 0.5]], "relaxed_in": "r²SCAN+rVV10", "starting_structure": "a calculated one from the Alexandria database"}, "values": {"band_gap_eV": 0.0, "band_gap_with_spin_orbit_eV": 0.0}, "ground_state": {"method": "r²SCAN+rVV10", "program": "dft", "energy_above_hull_meV_per_atom": 73, "band_gap_eV": 0.0, "band_gap_with_spin_orbit_eV": 0.0, "magnetic_order": "none"}, "notes_on_the_results": {"notes": ["When HSE06 is made self-consistent with spin–orbit coupling, there is still no gap."]}, "run_times": {"this_property": ["HSE06 single point with band energies (9 atoms, 112 k-points, bands at 8 k-points): 53 s on 16 vCPUs (AMD EPYC).", "r²SCAN+SOC single point with band energies (9 atoms, 200 k-points, with a search for the band edges over many further k-points): 16 s on 16 vCPUs (AMD EPYC).", "HSE06+SOC single point with band energies (9 atoms, 112 k-points, bands at 3 k-points): 5.8 min on 32 vCPUs (AMD EPYC).", "r²SCAN single point, 2 runs (9 atoms): 9 s (54 k-points) and 29 s (588 k-points) on 4 vCPUs (AMD EPYC).", "r²SCAN single point with band energies (9 atoms, 225 k-points, bands at 116 k-points): 14 s on 16 vCPUs (AMD EPYC).", "Together these used 3.5 vCPU-hours."]}}